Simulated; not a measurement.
{"formula": "IrAsS", "space_group": "P2_13", "property": "Pockels effect", "method": {"name": "r²SCAN perturbation theory for χ⁽²⁾, the Raman tensors, the Born charges and the vibrations at Γ, in a clamped cell at 0 K and at low optical frequency", "program": "The DFT code, with our own scripts for combining those by Veithen, Gonze and Ghosez's formula", "known_error": "In our tests on ten bulk crystals with gaps over 1.5 eV in r²SCAN, a main entry was typically 16% from the measured one and 0.6 to 1.3 times it, but three or four times off against films of AlN and GaN, and other entries were rougher."}, "notes": ["r is in Voigt's notation, with x, y and z along a, b and c. Symmetry gives the entries that aren't listed, and all change sign in the inverted crystal.", "Each largest value is over all polarisations of the light and directions of the field. The field's sense, which isn't given, is the one that makes r positive, and its parts' signs follow that.", "A field E changes the refractive index n by −n³rE/2.", "A direction in square brackets is a lattice vector's.", "The values leave out spin–orbit coupling.", "The remaining notes are on the crystal's structure and ground state.", "The gap in r²SCAN is typically 20 to 30% too narrow, by our tests."], "values": {"largest_r_pm_per_V": 0.12, "largest_n3r_pm_per_V": 6.18, "largest_n3r_over_the_permittivity_along_the_field_pm_per_V": 0.37, "of_the_largest_r": {"light_polarised": "along [111]", "field": "along [111]", "electrons_part_pm_per_V": 0.07, "ions_part_pm_per_V": 0.05, "clamped_permittivity_along_the_field": 16.9, "vibrations_that_give_most": [{"frequency_cm-1": 228, "part_pm_per_V": 0.07, "kinetic_energy": "80% on As and 15% on Ir"}, {"frequency_cm-1": 173, "part_pm_per_V": 0.05, "kinetic_energy": "97% on Ir"}, {"frequency_cm-1": 266, "part_pm_per_V": -0.03, "kinetic_energy": "86% on As and 12% on Ir"}]}, "r_pm_per_V": {"r41": 0.1}, "electrons_parts_pm_per_V": {"r41": 0.06}, "ions_parts_pm_per_V": {"r41": 0.04}, "refractive_index": 3.719}, "structure": {"cell": {"a": 5.811}, "sites": [["Ir", "4a", 0.2531, 0.2531, 0.2531], ["As", "4a", 0.6331, 0.6331, 0.6331], ["S", "4a", 0.8628, 0.8628, 0.8628]], "relaxed_in": "r²SCAN", "starting_structure": "a calculated one from the Materials Project"}, "ground_state": {"method": "r²SCAN", "program": "dft", "energy_above_hull_meV_per_atom": 6, "magnetic_order": "none"}, "notes_on_the_results": {"notes": ["The electrons' response keeps r²SCAN's own gap, which is about 2.0 eV on its k-mesh, though a mesh can miss the band edges. The cell is clamped, as above its acoustic resonances, so the part that a piezoelectric strain adds is left out.", "The product n³r is largest for about the same light and field as r.", "The ratio of n³r to the clamped permittivity along the field is largest for about the same light and field as r.", "The remaining notes are on the crystal's structure and ground state.", "The crystal lies 6 meV per atom above another structure of this formula, one built by analogy with a form of IrSbS, in space group Pca2_1."]}, "run_times": {"this_property": ["r²SCAN DFPT Raman tensors and χ⁽²⁾ with their ground state (12 atoms, 4×4×4 k-mesh, further k-points of its own for the field's response): 38 s on 16 vCPUs (AMD EPYC).", "r²SCAN DFPT Γ-point phonons, permittivity and Born charges with their ground state (12 atoms, 5×5×5 k-mesh, further k-points of its own for the field's response): 44 s on 16 vCPUs (Intel Xeon).", "Together these used 22 vCPU-minutes."]}}